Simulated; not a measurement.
{"formula": "ZnAs2O4", "space_group": "P2_1/c", "property": "lattice thermal conductivity", "of": {"temperature_K": 600}, "method": {"name": "the phonons' Boltzmann equation with three-phonon, four-phonon and isotope scattering, and wave-like tunnelling between branches, on forces from r²SCAN+rVV10", "program": "The DFT code, phono3py 4.13 and FourPhonon 1.3, with our own scripts for the force constants", "known_error": "Our test against measurement left out runs that failed such a check."}, "notes": ["An element's sites are numbered in the order in which the structure lists them.", "Wavevectors q are in the reciprocal axes of the conventional cell.", "The remaining notes are on the crystal's structure and ground state.", "The gap in r²SCAN+rVV10 is typically 20 to 30% too narrow, by our tests."], "caution": "Some of these results are doubtful; see the notes after them.", "values": {"conductivity_W_per_m_K": null}, "structure": {"cell": {"a": 4.531, "b": 4.989, "c": 17.469, "beta": 91.07}, "sites": [["Zn", "4e", 0.2452, 0.0122, 0.2487], ["As", "4e", 0.0094, 0.7267, 0.0906], ["As", "4e", 0.4926, 0.7175, 0.9068], ["O", "4e", 0.0093, 0.2346, 0.8091], ["O", "4e", 0.1097, 0.6204, 0.9117], ["O", "4e", 0.3915, 0.6295, 0.0836], ["O", "4e", 0.496, 0.2372, 0.6936]], "relaxed_in": "r²SCAN+rVV10", "starting_structure": "a measured one from the Crystallography Open Database"}, "ground_state": {"method": "r²SCAN+rVV10", "program": "dft", "energy_above_hull_meV_per_atom": 0, "magnetic_order": "none"}, "notes_on_the_results": {"notes": ["The conductivity isn't settled, since much of the heat would pass by tunnelling between modes, which this method overestimates in a crystal of weakly bound layers, chains or molecules.", "The solution itself came to 1.79 W/(m K), as a mean over directions. That and the figures below may be far off, and count as no values. The force constants were fitted to the forces in 70 randomly displaced supercells, with Born charges found by perturbation theory with r²SCAN.", "By direction, the solution came to 2.30 W/(m K) along a, 2.02 along b and 1.04 along c. The lowest isn't settled, since much of it is tunnelling between modes, which this method overestimates across weakly bound layers or chains.", "The heat capacity is 2.72 MJ/(m³ K). In displacements as large as classical thermal motion's, the cubic forces are 23% of the harmonic ones. The strongest bonds set that figure, which says little of a loosely held atom. Over all the modes, most of which carry little heat, the phonons' widths are on average 4.8% of their frequencies. Four-phonon collisions make 20% of the scattering of those that carry the heat.", "Half of the heat is carried by phonons below 47 cm⁻¹, and nine tenths below 196, in a spectrum that reaches 801 and whose widest gap runs from 374 to 454. Half is carried by free paths of over 12 nm, in modes that hold 1.0% of the heat capacity. Half is carried by phonons that are faster than 1.9 km/s, and half by those that live longer than 6.2 ps. These medians follow whichever modes still carry the heat, so more scattering can raise them.", "By frequency, in steps of 100 cm⁻¹ from zero, the shares of the heat are 85, 5, 2, 0, 1 and 2%, with 5% above 600. By branch, counted from the lowest at each wavevector, the first 6 carry 19, 17, 10, 9, 13 and 4%, and the other 78 together 27%.", "These are the 8 modes with the largest shares of the heat on this mesh of 189 wavevectors, each with its number of equivalent wavevectors, its frequency, speed and lifetime, and their joint share: branch 4 at q = (1/9, 0, 0), ×2, 35 cm⁻¹, 3.6 km/s, 14 ps, 2.7%; branch 3 at q = (0, 1/7, 0), ×2, 36 cm⁻¹, 3.5 km/s, 10 ps, 2.4%; branch 5 at q = (0, 1/7, 1/3), ×4, 39 cm⁻¹, 3.2 km/s, 7.8 ps, 2.3%; branch 1 at q = (1/9, 0, 0), ×2, 17 cm⁻¹, 2.3 km/s, 25 ps, 2.0%; branch 2 at q = (0, 0, 1/3), ×2, 13 cm⁻¹, 1.9 km/s, 48 ps, 1.9%; branch 2 at q = (1/9, 0, 0), ×2, 21 cm⁻¹, 2.3 km/s, 24 ps, 1.9%; branch 5 at q = (1/9, 1/7, 0), ×4, 50 cm⁻¹, 3.0 km/s, 7.3 ps, 1.9%; branch 1 at q = (0, 0, 1/3), ×2, 10 cm⁻¹, 1.6 km/s, 64 ps, 1.8%. The modes nearest Γ also stand for the longer waves that the mesh misses, so their shares, and those of the lowest frequencies, depend on the mesh. The four-phonon rates are sampled at random, so the lifetime and share of a mode that is scattered mostly that way can be far off.", "It would be 23% higher without four-phonon scattering, the same with one isotope of each element, and the same by relaxation times, which treat every collision as resisting the flow. Tunnelling between modes gives 21% of it, or 0.38 W/(m K), which is left out of the shares of the heat above. Our own correction for the longest sound waves, which phono3py's mesh samples poorly, gives 12% of the conductivity. In grains of 100 nm, whose walls scatter every phonon, it is 1.55 W/(m K), or 87% as much. Of the heat in those grains, tunnelling aside, half is carried below 51 cm⁻¹ and nine tenths below 242, and the lowest three branches carry 42%. Tunnelling isn't calculated again for the mean values without four-phonon scattering, with one isotope of each element and in grains, but is held at 0.38 W/(m K).", "By the fitted force constants, the lowest optical mode at Γ is 24 cm⁻¹, moving the atoms mostly along b, with 44% of its kinetic energy on As (22% on As2 and 22% on As1), 33% on Zn and 23% on O; and the lowest mode of the waves that double the cell, at q = (0, 0, 1/2), is 15 cm⁻¹, moving the atoms mostly along b, with 50% of its kinetic energy on As (25% on As2 and 25% on As1), 27% on Zn and 23% on O. Under 40 cm⁻¹ the fit can be off by tens of cm⁻¹, and can hide a weak instability.", "At 600 K its phonons are strongly damped. Heat then also shifts their frequencies, which is left out, and can change the value by a third or more.", "A separate calculation of its harmonic spectrum, by frozen waves, found no imaginary mode at its own wavevectors.", "The remaining notes are on the crystal's structure and ground state.", "An estimate puts this formula's other structure higher. It rests on a stored DFT result in the DFT code's r²SCAN+D4, shifted by a fit to the scale of the DFT code's r²SCAN+rVV10. Only the shift depends on a structure that a learned potential relaxed."]}, "run_times": {"this_property": ["Drawing of randomly displaced supercells: 3 s on 4 vCPUs (AMD EPYC).", "r²SCAN+rVV10 single point, 74 runs: from 11 s (84 atoms, 4 k-points) to 53 s (140 atoms, 4 k-points) on 16 vCPUs (AMD EPYC), summing to 28 min.", "r²SCAN DFPT permittivity and Born charges with their ground state (28 atoms, 24 k-points, further k-points of its own for the field's response): 60 s on 4 vCPUs (AMD EPYC).", "phono3py and FourPhonon, phonon Boltzmann transport with three-phonon scattering and randomly sampled four-phonon processes, after a fit of force constants to given forces (28 atoms, 189 three-phonon q-points): 7.9 min on 16 vCPUs (Intel Xeon).", "Together these used 9.5 vCPU-hours."]}}